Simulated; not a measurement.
{"material": "amorphous Y₂Zr₂O₇ on Si₃Ge", "family": "amorphous insulators on silicon, germanium and other cubic channels", "design": {"channel": "Si3Ge", "host": "Zr", "guest": "Y", "share": 0.5, "nitrogen": 0}, "what": "one cell of amorphous Y₂Zr₂O₇", "formula": "Y18Zr18O63", "method": "Quenched from the melt with the learned potential PET-MAD, which also gave the vibrations, and relaxed with its cell in r²SCAN (our DFT code). The gap with vibrations is from one snapshot, so its difference from the gap at rest is noisy. A gap is at Γ. It passes over one filled level for every 20 anions, and up to as many empty ones that are spread over fewer than ten atoms. The optical permittivity is from r²SCAN in VASP.", "check_against_measurements": {"summary": "This method failed its check, against internal photoemission from one group on 12 channels and photoemission from seven groups on silicon. Between channels, a change in the insulator's conduction edge over the channel's valence edge was 0.68 eV off (root mean square), where 0.5 was allowed and predicting no change gives 0.70. A change of insulator was 0.69 eV off for electrons, against 0.64, and 0.87 for holes, against 0.92. Without silica, both were about twice as far off as predicting no change. Against internal photoemission, the conduction edges of insulators other than silica lay 0.5 eV too low on silicon, on average, and 0.5 eV too high on germanium. Barriers for holes were 0.7 eV too high on average, and Al₂O₃'s and HfO₂'s on silicon 0.9 to 2.3 eV too high. Nine of the alloy channels weren't compared, SiGe among them. The channel's gap, which the barrier for electrons subtracts, is unchecked, as are the density, the permittivity and the bonds.", "properties": {}}, "caveats": ["By our own rule, a cell is partly crystallised if its cations' strongest Bragg peak is over half a perfect crystal's. Glassy ones have 0.15 to 0.4 of it, and some lie between.", "The hybrid's gaps of these glasses can miss those of real films by about 2 eV either way. Silica's is 9.9 eV against a measured 8.9 (Afanas'ev and Stesmans, 2000)."], "quench_ps": 13.8, "partly_crystallised": false, "density_g_cm3": 5.273, "optical_permittivity_zz": 4.245, "gap_ev": {"r2scan": 4.077, "hse06": 5.142, "dielectric_dependent_pbe0": 5.773, "dielectric_dependent_pbe0_with_vibrations": 5.499}, "cations": {"Y": {"anions_around": 6.944, "median_bond_angstrom": 2.312}, "Zr": {"anions_around": 6.444, "median_bond_angstrom": 2.126}}, "largest_force_left_ev_angstrom": 0.217, "structure_from_learned_potential": {"lattice_angstrom": [[11.107, 0.0, 0.0], [0.0, 11.107, 0.0], [0.0, 0.0, 11.107]], "sites_fractional": [["Y", 0.908, 0.7959, 0.9325], ["O", 0.59, 0.4557, 0.8822], ["O", 0.0179, 0.207, 0.2228], ["Zr", 0.5776, 0.1518, 0.729], ["Y", 0.344, 0.955, 0.2408], ["Zr", 0.152, 0.9766, 0.9989], ["Zr", 0.6839, 0.7054, 0.6376], ["Y", 0.9602, 0.0141, 0.2456], ["O", 0.422, 0.302, 0.0301], ["O", 0.0594, 0.1547, 0.9869], ["O", 0.3393, 0.3884, 0.4971], ["Zr", 0.3896, 0.412, 0.883], ["O", 0.6923, 0.731, 0.3187], ["O", 0.0129, 0.5521, 0.627], ["O", 0.3785, 0.5112, 0.7266], ["Zr", 0.77, 0.2268, 0.4974], ["Zr", 0.6042, 0.9689, 0.5077], ["O", 0.9076, 0.7997, 0.7415], ["Y", 0.6699, 0.8408, 0.1567], ["Zr", 0.4275, 0.1175, 0.0081], ["O", 0.1169, 0.055, 0.6472], ["O", 0.2263, 0.6023, 0.5089], ["O", 0.0497, 0.6651, 0.0244], ["O", 0.4715, 0.0469, 0.6074], ["Zr", 0.9543, 0.5059, 0.4696], ["Y", 0.1963, 0.4645, 0.6543], ["O", 0.9354, 0.078, 0.8001], ["O", 0.8172, 0.2846, 0.0341], ["Zr", 0.8368, 0.8004, 0.4109], ["Y", 0.0328, 0.486, 0.9111], ["Y", 0.1425, 0.7924, 0.3861], ["O", 0.8576, 0.4976, 0.2687], ["O", 0.5574, 0.9539, 0.3252], ["O", 0.1596, 0.5996, 0.8093], ["Y", 0.4132, 0.241, 0.3753], ["Y", 0.6762, 0.5345, 0.3526], ["O", 0.7759, 0.2365, 0.3047], ["Y", 0.1728, 0.2747, 0.0968], ["O", 0.5763, 0.5858, 0.5433], ["O", 0.3693, 0.5402, 0.0161], ["Y", 0.085, 0.7395, 0.6839], ["O", 0.8058, 0.6972, 0.0857], ["O", 0.1328, 0.8535, 0.8629], ["O", 0.9967, 0.8345, 0.511], ["O", 0.2614, 0.8557, 0.0811], ["Zr", 0.0865, 0.1864, 0.8047], ["Zr", 0.8907, 0.3278, 0.1854], ["O", 0.5998, 0.1609, 0.4365], ["O", 0.4888, 0.0334, 0.8473], ["O", 0.7648, 0.028, 0.15], ["O", 0.4881, 0.1609, 0.2013], ["O", 0.0303, 0.4352, 0.1096], ["Zr", 0.6474, 0.1073, 0.2598], ["O", 0.814, 0.6377, 0.5027], ["O", 0.6848, 0.175, 0.8695], ["Zr", 0.1256, 0.185, 0.5132], ["Y", 0.7676, 0.3532, 0.8375], ["O", 0.4506, 0.2787, 0.7583], ["O", 0.3372, 0.8127, 0.3673], ["O", 0.6489, 0.707, 0.8137], ["O", 0.7937, 0.9786, 0.3776], ["O", 0.2512, 0.0815, 0.8709], ["O", 0.6164, 0.5179, 0.1433], ["O", 0.9762, 0.9445, 0.0518], ["O", 0.5384, 0.8167, 0.5999], ["O", 0.9535, 0.7887, 0.2681], ["Zr", 0.5536, 0.8598, 0.9008], ["O", 0.2752, 0.0966, 0.1031], ["Y", 0.8351, 0.0874, 0.9687], ["Y", 0.3147, 0.9647, 0.7191], ["O", 0.75, 0.8584, 0.5681], ["Y", 0.264, 0.7083, 0.9485], ["O", 0.1747, 0.2726, 0.662], ["Y", 0.501, 0.4168, 0.6119], ["O", 0.1397, 0.9547, 0.2813], ["O", 0.5597, 0.7351, 0.033], ["O", 0.3616, 0.5752, 0.2809], ["Zr", 0.9597, 0.6266, 0.1733], ["O", 0.2628, 0.128, 0.4176], ["O", 0.6705, 0.3061, 0.6503], ["Zr", 0.4456, 0.4573, 0.1722], ["O", 0.5096, 0.9641, 0.0704], ["O", 0.5329, 0.3995, 0.3342], ["O", 0.8312, 0.5333, 0.9087], ["O", 0.3905, 0.8113, 0.8355], ["O", 0.2928, 0.3503, 0.2452], ["O", 0.8089, 0.4012, 0.4821], ["O", 0.0736, 0.5925, 0.3295], ["Y", 0.9101, 0.9818, 0.6361], ["O", 0.0893, 0.3761, 0.4543], ["O", 0.248, 0.822, 0.6025], ["Y", 0.3911, 0.712, 0.5189], ["O", 0.2043, 0.3577, 0.9026], ["O", 0.9659, 0.3304, 0.805], ["Zr", 0.667, 0.5898, 0.9784], ["O", 0.9383, 0.1528, 0.5065], ["O", 0.7343, 0.9067, 0.9402], ["Zr", 0.2326, 0.4836, 0.3667], ["O", 0.7196, 0.0779, 0.6178]]}, "structure_after_r2scan": {"lattice_angstrom": [[10.828, 0.047, -0.179], [0.047, 11.784, -0.372], [-0.179, -0.372, 10.505]], "sites_fractional": [["Y", 0.9239, 0.7965, 0.9644], ["O", 0.5943, 0.4581, 0.8996], ["O", 0.0377, 0.1796, 0.2582], ["Zr", 0.5559, 0.1457, 0.6972], ["Y", 0.3604, 0.992, 0.2177], ["Zr", 0.1576, 0.994, 0.9455], ["Zr", 0.7279, 0.7171, 0.6738], ["Y", 0.0388, 0.9765, 0.2671], ["O", 0.416, 0.2928, 0.0014], ["O", 0.0748, 0.1608, 0.9546], ["O", 0.2581, 0.3591, 0.4549], ["Zr", 0.4101, 0.4131, 0.8754], ["O", 0.6835, 0.7605, 0.3416], ["O", 0.0105, 0.5056, 0.6499], ["O", 0.4001, 0.5023, 0.7051], ["Zr", 0.7746, 0.2555, 0.5397], ["Zr", 0.5714, 0.8883, 0.4959], ["O", 0.8945, 0.7032, 0.7754], ["Y", 0.6705, 0.866, 0.1633], ["Zr", 0.4927, 0.1268, 0.0002], ["O", 0.0826, 0.0487, 0.48], ["O", 0.2204, 0.5815, 0.5075], ["O", 0.0525, 0.6426, 0.0261], ["O", 0.4649, 0.0265, 0.5705], ["Zr", 0.9216, 0.5007, 0.4839], ["Y", 0.2124, 0.4423, 0.6484], ["O", 0.9094, 0.0691, 0.7758], ["O", 0.8403, 0.2554, 0.0649], ["Zr", 0.8683, 0.7878, 0.3962], ["Y", 0.0216, 0.5019, 0.8679], ["Y", 0.1866, 0.7459, 0.3932], ["O", 0.8328, 0.482, 0.2776], ["O", 0.5575, 0.9643, 0.3208], ["O", 0.1818, 0.6051, 0.797], ["Y", 0.4151, 0.2795, 0.3495], ["Y", 0.6589, 0.572, 0.3725], ["O", 0.7906, 0.2398, 0.3423], ["Y", 0.2078, 0.2806, 0.0458], ["O", 0.5997, 0.6065, 0.5843], ["O", 0.37, 0.5478, 0.0066], ["Y", 0.0804, 0.7271, 0.6866], ["O", 0.8051, 0.7065, 0.1083], ["O", 0.1026, 0.8319, 0.8656], ["O", 0.0065, 0.8275, 0.5249], ["O", 0.2451, 0.8877, 0.0729], ["Zr", 0.0466, 0.1932, 0.7639], ["Zr", 0.9161, 0.3118, 0.2256], ["O", 0.5697, 0.2537, 0.4792], ["O", 0.4837, 0.0328, 0.8269], ["O", 0.7377, 0.0496, 0.1578], ["O", 0.5156, 0.1657, 0.2088], ["O", 0.0546, 0.4258, 0.1591], ["Zr", 0.664, 0.1098, 0.312], ["O", 0.8276, 0.6483, 0.5055], ["O", 0.6504, 0.1707, 0.901], ["Zr", 0.1262, 0.2121, 0.4455], ["Y", 0.7577, 0.3397, 0.9025], ["O", 0.448, 0.2792, 0.7265], ["O", 0.4423, 0.7795, 0.4589], ["O", 0.6502, 0.6871, 0.8409], ["O", 0.8532, 0.9553, 0.3565], ["O", 0.1753, 0.0419, 0.7596], ["O", 0.5917, 0.5548, 0.1703], ["O", 0.9935, 0.9676, 0.0501], ["O", 0.5693, 0.828, 0.6863], ["O", 0.9992, 0.7817, 0.255], ["Zr", 0.5436, 0.8546, 0.8877], ["O", 0.2985, 0.1038, 0.0488], ["Y", 0.8343, 0.0742, 0.9748], ["Y", 0.2608, 0.9856, 0.5714], ["O", 0.7617, 0.8576, 0.567], ["Y", 0.2509, 0.7123, 0.969], ["O", 0.1666, 0.2517, 0.6358], ["Y", 0.5558, 0.4209, 0.6031], ["O", 0.2278, 0.9133, 0.3421], ["O", 0.5549, 0.7498, 0.0486], ["O", 0.2722, 0.6137, 0.2555], ["Zr", 0.9457, 0.5909, 0.1635], ["O", 0.2829, 0.14, 0.3642], ["O", 0.6869, 0.2932, 0.7027], ["Zr", 0.4125, 0.5204, 0.1897], ["O", 0.508, 0.9636, 0.0574], ["O", 0.489, 0.4662, 0.3729], ["O", 0.8395, 0.5094, 0.9933], ["O", 0.3867, 0.7722, 0.8399], ["O", 0.3002, 0.3843, 0.2121], ["O", 0.7566, 0.43, 0.5163], ["O", 0.0287, 0.5949, 0.3542], ["Y", 0.9016, 0.0036, 0.5755], ["O", 0.0288, 0.3699, 0.4061], ["O", 0.2423, 0.8072, 0.6002], ["Y", 0.4046, 0.6924, 0.6422], ["O", 0.2066, 0.3812, 0.8713], ["O", 0.9438, 0.3318, 0.8229], ["Zr", 0.6628, 0.6059, 0.0034], ["O", 0.942, 0.2009, 0.5775], ["O", 0.7431, 0.897, 0.9466], ["Zr", 0.179, 0.4753, 0.3396], ["O", 0.71, 0.0889, 0.538]]}, "run_times": ["r²SCAN and HSE06 on the channel's crystal in our DFT code (8 atoms): 120 s on 16 vCPUs (Intel Xeon).", "melt, quench and vibrations of the glass with PET-MAD, 6 runs (99 atoms): 1,968 to 2,516 s each on 4 vCPUs (AMD EPYC).", "r²SCAN relaxation of the glass in our DFT code, 6 runs (99 atoms): 97 to 996 s each on 16 vCPUs (AMD EPYC, Intel Xeon).", "levels of the glass in our DFT code, once with HSE06 and twice with dielectric-dependent PBE0, 6 runs (99 atoms): 216 to 471 s each on 16 vCPUs (AMD EPYC, Intel Xeon).", "melt and quench of the insulator on the channel with PET-MAD, 10 runs (214 atoms): 578 to 1,156 s each on 16 vCPUs (AMD EPYC, Intel Xeon).", "r²SCAN relaxation of the stack in our DFT code, 10 runs (214 atoms): 105 to 393 s each on 16 vCPUs (AMD EPYC, Intel Xeon)."]}